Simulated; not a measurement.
{"material": "amorphous Ge₁₅Te₄₆Se₃₉", "family": "infrared chalcogenide glasses", "design": {"base": "Te", "second": "Ge", "second_percent": 15, "third": "Se", "third_percent": 39, "fourth": null, "fourth_percent": 0}, "nominal_atomic_percent": {"Ge": 15.0, "Se": 39.0, "Te": 46.0}, "method": "One cell of this glass, which learned potentials quenched from the melt and DFT then relaxed. One cell's values scatter about the glass's. The melts were cooled under a load, which was chosen to bring six trial glasses near their measured densities. So fast a quench leaves more disorder than a real glass has, and the composition may really crystallise or unmix. VASP then calculated the cells in r²SCAN+rVV10 at one k-point, without spin. A cell counts as relaxed if no force is over 0.15 eV/Å. A learned potential proposes how the ions follow a strain or a field, and directions in which it slides are pinned. That can leave one cell's modulus a fifth too high. The moduli are Voigt's averages, an upper bound. Neighbours are counted within 0.4 Å of the sum of their covalent radii but not across four-membered rings, and their means are over the atoms. The mean bond length averages each kind of bond's median. The formation energy is from the elements' crystals and molecules, whose runs had their own cutoff and k-meshes, with no correction. The electrons' responses are plain r²SCAN's. The spectrum is of independent electrons on a finer mesh, with the empty bands raised by HSE06's shift. Tauc's line is fitted where α is 100,000 to 400,000 per cm. The index is at 1550 nm, from that spectrum alone. The index leaves out the defects' absorption, below the Tauc gap or under 0.25 eV in r²SCAN. A nearly gapless cell's index can be a fifth from the others'.", "check_against_measurements": {"summary": "Against measurements on chalcogenide films and glasses, this method's mean error, and its root-mean-square error in a change, were: density 3% low and 4% (32 cases, and 1 with no value); Young's modulus 14% low and 20% (32 cases); index 7% high and 11% (18 cases); dielectric constant κ 4% high and 24% (8 cases, and 2 with no value); Tauc gap 22% low and 29% (27 cases). Over amorphous materials of all sorts, they were 1% high and 2% for 50 bond lengths, and 1% high and 13% for 53 coordination numbers. Between like materials the Tauc gap did no better than predicting no change. There were too few cases to judge dielectric constant κ. No formation energy or thermal conductivity was compared.", "properties": {"density": {"bar": "met", "least_change_taken_as_resolved": "10%"}, "Young's modulus": {"bar": "missed, with an error in a change of 20%, against a bar of 13% and 44% for predicting no change", "least_change_taken_as_resolved": "22%"}, "refractive index": {"bar": "missed, with an error in a change of 11%, against a bar of 3.5% and 22% for predicting no change", "least_change_taken_as_resolved": "13%"}, "mean bond length": {"bar": "missed, with an error in a change of 2.7% among films, against a bar of 2% and 22% for predicting no change", "least_change_taken_as_resolved": "4%"}, "mean coordination number": {"bar": "missed, with an error in a change of 13% (15% among films), against a bar of 10% and 69% for predicting no change", "least_change_taken_as_resolved": "17%"}}, "failed": {"Tauc gap, between like materials": "an error in a change of 29%, against a bar of 9% and 24% for predicting no change"}}, "atoms_in_the_cell": {"Ge": 15, "Se": 39, "Te": 46}, "density_g_per_cm3": 4.882, "youngs_modulus_gpa": 13.929, "mean_coordination": 2.38, "mean_bond_length_angstrom": 2.564, "formation_energy_ev_per_atom": -0.01, "refractive_index": 3.631, "tauc_gap_ev": 0.72, "bulk_modulus_gpa": 12.598, "shear_modulus_gpa": 5.293, "hse06_gap_between_levels_at_gamma_ev": 0.387, "failures": ["It gave no response to a field. Its gap in r²SCAN is under 0.25 eV, which is too narrow for a finite field."], "structure_from_the_learned_potential": {"cubic_cell_side_angstrom": 14.976, "positions_angstrom": {"Ge": [[6.176, 7.714, 4.136], [13.718, 0.063, 7.088], [11.855, 8.87, 10.475], [7.618, 4.644, 4.266], [6.669, 4.416, 12.801], [13.409, 2.52, 8.968], [9.09, 12.046, 11.85], [0.898, 3.954, 1.758], [7.861, 13.187, 0.122], [9.478, 6.306, 11.52], [13.072, 1.336, 1.421], [4.234, 5.055, 2.699], [12.778, 13.664, 3.923], [10.95, 3.948, 2.558], [13.847, 6.457, 14.935]], "Se": [[11.336, 7.537, 12.405], [11.925, 1.655, 7.317], [8.27, 6.791, 3.544], [7.636, 11.076, 1.274], [6.064, 3.577, 2.824], [0.379, 1.306, 8.278], [7.689, 10.229, 12.486], [9.83, 13.294, 13.735], [5.919, 13.846, 13.915], [13.106, 12.867, 7.794], [5.064, 12.933, 3.474], [5.154, 8.032, 13.544], [3.643, 9.628, 5.382], [13.553, 4.837, 9.107], [12.72, 2.573, 3.398], [13.49, 13.959, 1.657], [14.487, 4.841, 13.302], [11.136, 1.18, 0.098], [12.656, 7.96, 5.922], [11.532, 6.248, 2.888], [8.09, 14.681, 1.936], [14.552, 14.931, 4.878], [10.952, 7.775, 8.58], [14.146, 9.282, 9.991], [4.623, 7.375, 2.348], [8.094, 6.211, 13.479], [9.438, 3.156, 4.239], [3.105, 4.135, 0.813], [0.123, 6.203, 1.941], [10.742, 14.73, 4.591], [6.67, 10.005, 4.524], [11.515, 6.771, 0.613], [12.881, 2.065, 11.25], [8.645, 9.556, 5.819], [2.835, 4.988, 4.67], [6.965, 4.779, 6.546], [14.36, 8.467, 13.87], [14.82, 2.454, 0.201], [6.387, 2.657, 14.305]], "Te": [[1.191, 3.079, 4.185], [14.511, 14.114, 13.311], [12.504, 14.533, 11.156], [14.747, 6.908, 5.286], [8.525, 7.579, 9.453], [8.335, 11.382, 7.59], [13.224, 9.877, 2.24], [1.336, 9.367, 4.397], [6.082, 9.938, 8.507], [14.876, 11.341, 6.544], [2.968, 8.973, 14.422], [5.699, 11.007, 11.012], [1.625, 11.303, 1.811], [0.959, 4.236, 10.259], [2.434, 0.517, 1.978], [4.375, 11.046, 1.692], [1.55, 14.556, 11.433], [2.126, 13.522, 0.043], [2.254, 10.973, 12.504], [1.449, 7.356, 7.747], [10.685, 3.672, 14.944], [9.663, 0.198, 9.236], [8.056, 0.486, 6.935], [7.592, 13.495, 10.225], [14.509, 11.229, 11.799], [5.241, 6.429, 9.94], [2.227, 4.763, 7.832], [3.848, 12.151, 6.857], [9.406, 9.585, 0.168], [6.929, 0.752, 12.449], [7.38, 3.424, 10.477], [2.868, 13.918, 4.212], [3.413, 8.506, 9.707], [0.418, 6.835, 11.934], [11.609, 11.226, 0.444], [11.275, 11.439, 10.598], [3.043, 1.34, 12.933], [1.902, 11.43, 8.658], [3.79, 3.027, 10.88], [5.216, 6.705, 6.354], [5.586, 1.448, 7.59], [9.15, 13.024, 3.581], [12.48, 11.095, 4.633], [4.242, 14.346, 8.805], [10.089, 3.844, 10.898], [4.313, 5.715, 12.505]]}}, "structure_relaxed_by_dft": {"cubic_cell_side_angstrom": 15.058, "positions_angstrom": {"Ge": [[6.281, 7.848, 4.155], [13.659, 0.114, 7.182], [11.847, 8.875, 10.487], [7.755, 4.773, 4.168], [6.703, 4.411, 12.921], [13.39, 2.6, 9.092], [9.138, 12.058, 11.869], [1.028, 3.902, 1.685], [7.962, 13.227, 0.032], [9.497, 6.286, 11.585], [13.271, 1.336, 1.406], [4.191, 5.285, 2.756], [12.825, 13.869, 3.934], [11.091, 3.938, 2.447], [14.035, 6.404, 0.01]], "Se": [[11.382, 7.525, 12.416], [11.868, 1.721, 7.437], [8.304, 6.92, 3.34], [7.808, 11.123, 1.217], [5.971, 3.734, 2.993], [0.237, 1.302, 8.424], [7.701, 10.26, 12.484], [9.936, 13.319, 13.741], [6.025, 13.898, 13.885], [12.978, 13.005, 7.848], [5.035, 13.041, 3.845], [5.265, 8.06, 13.623], [3.472, 9.605, 5.527], [13.618, 4.925, 9.159], [12.895, 2.634, 3.351], [13.656, 14.037, 1.713], [14.878, 4.867, 13.422], [11.29, 1.144, 0.154], [12.581, 8.123, 6.001], [11.536, 6.258, 2.798], [8.075, 14.728, 1.861], [14.569, 0.024, 5.009], [10.882, 7.836, 8.578], [14.136, 9.296, 9.98], [4.568, 7.627, 2.497], [8.184, 6.173, 13.59], [9.47, 3.157, 4.028], [3.201, 4.391, 0.759], [15.032, 5.988, 2.117], [10.769, 14.937, 4.474], [6.835, 10.141, 4.494], [11.659, 6.765, 0.525], [12.848, 2.141, 11.37], [8.72, 9.643, 5.876], [2.584, 5.255, 4.548], [7.465, 5.031, 6.521], [14.557, 8.437, 14.035], [0.009, 2.342, 0.151], [6.533, 2.59, 14.393]], "Te": [[1.56, 2.95, 4.053], [14.503, 14.197, 13.29], [12.5, 14.686, 11.293], [14.695, 7.131, 5.375], [8.481, 7.605, 9.56], [8.379, 11.46, 7.693], [13.188, 9.933, 2.416], [1.202, 9.505, 4.503], [6.138, 9.97, 8.474], [14.765, 11.492, 6.634], [3.191, 9.15, 14.572], [5.633, 10.864, 11.025], [1.72, 11.464, 1.836], [0.906, 4.258, 10.346], [2.487, 0.533, 2.128], [4.438, 11.214, 1.909], [1.595, 14.496, 11.499], [2.059, 13.627, 0.071], [2.249, 11.011, 12.659], [1.51, 7.347, 7.796], [10.899, 3.646, 14.928], [9.701, 0.077, 9.08], [8.028, 0.24, 6.827], [7.651, 13.554, 10.272], [14.583, 11.145, 11.833], [5.172, 6.501, 10.087], [2.222, 4.761, 7.92], [3.718, 12.055, 6.947], [9.555, 9.636, 0.088], [7.07, 0.738, 12.5], [7.252, 3.552, 10.493], [2.778, 14.004, 4.364], [3.414, 8.58, 9.726], [0.666, 6.935, 12.115], [11.777, 11.216, 0.415], [11.315, 11.443, 10.592], [3.244, 1.089, 12.914], [1.736, 11.445, 8.767], [3.713, 3.091, 11.041], [5.499, 6.66, 6.362], [5.6, 1.211, 7.594], [9.275, 13.115, 3.459], [12.383, 11.353, 4.668], [4.321, 14.225, 8.931], [9.975, 3.8, 10.907], [4.313, 5.705, 12.685]]}}, "run_times": ["melt and quench on a learned NEP in LAMMPS, and an anneal on PET-MAD-S 1.6, 6 runs (100 atoms): 957 to 1,253 s each on 4 vCPUs (AMD EPYC).", "r²SCAN+rVV10 relaxation in VASP, 6 runs (100 atoms): 702 to 2,620 s each on 16 vCPUs (AMD EPYC, Intel Xeon).", "r²SCAN response to a field in VASP, with no result, 3 runs: 86 to 13,178 s each on 16 vCPUs (AMD EPYC, Intel Xeon).", "r²SCAN+rVV10 elastic constants in VASP, 6 runs (100 atoms): 1,008 to 1,766 s each on 16 vCPUs (AMD EPYC, Intel Xeon).", "HSE06 levels in VASP, 4 runs (100 atoms): 256 to 315 s each on 16 vCPUs (AMD EPYC).", "r²SCAN optical spectrum in VASP, 4 runs (100 atoms): 435 to 680 s each on 16 vCPUs (AMD EPYC, Intel Xeon).", "r²SCAN response to a field in VASP (100 atoms): 2,032 s on 16 vCPUs (Intel Xeon).", "r²SCAN+rVV10 force constants in VASP (100 atoms): 869 s on 16 vCPUs (AMD EPYC)."]}